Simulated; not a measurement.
{"formula": "Na2Zn3(SeO3)4", "space_group": "C2/c", "property": "relaxed structure and ground state", "method": {"name": "RPBE", "program": "dft", "in_general": "The crystal is relaxed with density functional theory in a plane-wave PAW code, using RPBE, a GGA functional, with spin. DFT starts from a learned potential's guess (PET-MAD or PET-OMat) where that lies near the starting structure, and from the starting structure too where the guess goes far. A few collinear magnetic orders are tried wherever a moment survives, and the relaxation keeps the starting symmetry unless such an order lowers it. All this is at 0 K, for perfectly ordered crystals, without zero-point energy, spin–orbit coupling, a Hubbard U or long-range dispersion forces."}, "structure": {"cell": {"a": 13.378, "b": 6.935, "c": 15.165, "beta": 89.77}, "sites": [["Na", "8f", 0.1255, 0.1342, 0.4667], ["Zn", "4e", 0, 0.2452, 0.25], ["Zn", "8f", 0.0132, 0.307, 0.87], ["Se", "8f", 0.1311, 0.3361, 0.0685], ["Se", "8f", 0.1684, 0.0918, 0.7334], ["O", "8f", 0.0322, 0.4167, 0.1421], ["O", "8f", 0.0596, 0.2176, 0.9895], ["O", "8f", 0.0912, 0.0994, 0.6416], ["O", "8f", 0.1317, 0.2917, 0.7924], ["O", "8f", 0.1191, 0.1019, 0.2938], ["O", "8f", 0.1726, 0.459, 0.5223]], "relaxed_in": "RPBE", "starting_structure": "a measured one from the Crystallography Open Database", "before_relaxation": {"space_group": "C2/c", "cell": {"a": 12.141, "b": 6.731, "c": 14.552, "beta": 90.17}, "sites": [["Na", "8f", 0.1274, 0.1345, 0.463], ["Zn", "4e", 0, 0.2201, 0.25], ["Zn", "8f", 0.005, 0.3173, 0.8678], ["Se", "8f", 0.1392, 0.3296, 0.0681], ["Se", "8f", 0.1821, 0.1061, 0.7315], ["O", "8f", 0.0286, 0.393, 0.1397], ["O", "8f", 0.0703, 0.2133, 0.9828], ["O", "8f", 0.1, 0.0855, 0.6373], ["O", "8f", 0.1248, 0.3113, 0.7776], ["O", "8f", 0.1312, 0.0825, 0.2971], ["O", "8f", 0.1694, 0.4487, 0.5275]]}}, "values": {"volume_Å3_per_atom": 16.75, "density_g_per_cm3": 3.54, "formation_energy_eV_per_atom": -1.084, "band_gap_eV": 3.7, "least_direct_gap_eV": 3.7, "magnetic_order": "none"}, "measured": ["Measured at 293 K: a = 12.141 Å, b = 6.731 Å, c = 14.552 Å and β = 90.17° (Lü et al., Journal of Solid State Chemistry, 2016; COD 1560651). The relaxed volume is 18.3% larger. In the measured cell, the relaxed fractional coordinates put every atom within 0.27 Å of its measured place. One Se atom's 3 nearest O in the measured crystal lie at a mean of 1.70 Å, and in the relaxed one the same atoms lie at a mean of 1.74 Å. One Zn atom's 4 nearest O in the measured crystal lie at a mean of 1.99 Å, and in the relaxed one the same atoms lie at a mean of 2.03 Å. Either the calculation or the measurement may be at fault, since published coordinates are often much less sure than the cell."], "notes_on_the_results": {"notes": ["Relaxed Na₂Zn₃(SeO₃)₄: space group C2/c, 42 atoms in the primitive cell, 16.75 Å³ per atom, 3.54 g/cm³", "Neighbours: Na has 6 O at 2.49 to 2.78 Å [NaO₆ octahedron, uneven bonds, angles 67 to 115°; 1 more O at 3.32 Å]. Zn1 and Zn2 have 4 O at 1.97 to 2.07 Å [ZnO₄ tetrahedron, angles 94 to 120°]. Se1 and Se2 have 3 O at 1.68 to 1.82 Å [SeO₃ trigonal pyramid]. O1 has 1 Se at 1.82 Å and 2 Zn at 2.02 and 2.07 Å. O2 has 1 Se at 1.74 Å, 1 Zn at 2.02 Å (Se–O–Zn 130°) and 2 Na at 2.62 and 2.63 Å. O3 and O5 have 1 Se at 1.74 to 1.75 Å, 1 Zn at 1.99 to 2.01 Å (Se–O–Zn 120°) and 1 Na at 2.63 to 2.70 Å. O4 has 1 Se at 1.72 Å and 1 Zn at 1.97 Å (Se–O–Zn 125°). O6 has 1 Se at 1.68 Å and 2 Na at 2.49 and 2.78 Å. The shortest Na–Zn distance is 3.31 Å, Zn–Zn 3.60 Å and Na–Na 3.84 Å.", "Formation energy: −1.084 eV per atom, from bcc Na (space group Im-3m), hcp Zn (space group P6_3/mmc), trigonal Se (space group P3_121) and O₂ molecules.", "Magnetism: no moments survive from a start with parallel spins.", "Band gap (RPBE): 3.70 eV, direct, at the zone-boundary point k = (1, 0, 0). The conduction bands are as low at a point near k = (0.88, 0, −0.36), to within 0.01 eV. Here k is in the reciprocal axes of the conventional cell."]}, "run_times": {"this_calculation": ["The learned potential PET-MAD, first guess at the structure, which DFT may not use (42 atoms): 13 s on 4 vCPUs (Intel Xeon).", "RPBE single point (42 atoms, 16 k-points, spin-polarised): 53 s on 4 vCPUs (AMD EPYC).", "RPBE relaxation, 3 runs (42 atoms): from 22 s (72 k-points, 2 steps) to 90 s (16 k-points, 7 steps) on 16 vCPUs, summing to 2.5 min.", "RPBE single point with band energies, 3 runs (42 atoms, 16 k-points): from 14 s (bands at 11 k-points) to 39 s (bands at 55 k-points) on 16 vCPUs, summing to 70 s.", "Together these used 62 vCPU-minutes."]}}